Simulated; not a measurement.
{"step": "CHCH2OH* → CCH2OH* + H*", "face": "Co(0001)", "about": "Part of a network of reactions for the thermal atomic layer deposition of Co on itself. The slab was cut from the crystal at rev-vdW-DF2's lattice (a = 2.478, c = 4.003 Å), and is 6.0 Å thick, with its lowest 50% of atoms held. It's a magnet in rev-vdW-DF2, with up to 1.7 μB on an atom, and the learned potentials that proposed its structures take no spin. In rev-vdW-DF2's tests of this slab with Cl, CO and an adatom, a finer k-mesh than the energies' moved an energy of adsorption by up to 0.02 eV (1.2%), a wider cell (where the site was the same) by 0.01 eV (0.7%), and more held layers by 0.02 eV (0.9%), where the percentages are of those energies' mean size. r²SCAN+rVV10 makes the clean slab a stronger magnet than rev-vdW-DF2 does (1.80 μB an atom against 1.67), and can stand apart on it: counted from CH₄ and H₂, it puts a C atom 0.67 eV higher, against at most 0.13 on the pure metals without spin.", "method": "Plane-wave PAW DFT in our DFT code. rev-vdW-DF2 made the structures and vibrations, from starts that learned potentials proposed, and r²SCAN+rVV10, optB88-vdW and RPBE are single points on those structures. optB88-vdW is close kin to rev-vdW-DF2, so their agreement shows little, and RPBE has no dispersion, so it binds large fragments too weakly. A star marks what is adsorbed. Each fragment is alone in its cell on a clean face, where a film that grows is crowded and rough. Energies are electronic, with no zero-point energy unless they say so. The slab is Co64, with its lowest 32 atoms held, in a cell of 0.85 nm² by 22.5 Å, with a dipole correction. Its k-mesh is 2×2 shifted for structures and 3×3 shifted for energies, which are extrapolated from a Gaussian smearing of 0.2 eV. Each energy had a search for lower electronic states. rev-vdW-DF2's also tested for a magnet, and the other methods have spin only where it found one. Wavenumbers are with the slab held still, so by the reduced mass the stretch of a bond to one of its atoms is too low, by up to about half where that atom is much the lighter. Reactants and products are each at their lowest found, and apart, from runs that aren't among those timed here. Atoms count as bonded within 1.22 times the sum of their covalent radii plus 0.1 Å, and hollows of different stacking aren't told apart.", "search": "The learned potential PET-MAD began 18 scans and 40 guesses with the bonds half made, and refined the lowest, which it also tried at 24 other places. Another learned potential climbed from 32 copies of the lowest tops. DFT tried 4 of the lowest paths, and a lower one may exist. Moves between sites and conformers are taken to be faster than the step. One calculator jumped between all these structures, which is the likely cause of any warning on its trajectory's energy.", "known_errors": ["Against 15 barriers of small molecules on Ru, Rh, Ir and NiAl, derived from measurements (three are those of functionals that match molecular beams, one of them RPBE), the mean absolute error was 0.41 eV (46% of the mean size) in rev-vdW-DF2, 0.50 (55%) in r²SCAN+rVV10, 0.35 (39%) in optB88-vdW and 0.16 (18%) in RPBE. On average rev-vdW-DF2 put the 7 from the gas 0.56 eV (77%) too low, the 5 splittings on the surface 0.29 eV (31%) too low and the 3 recombinations 0.28 eV (22%) too high. In rev-vdW-DF2, 29 differences between them of over 0.2 eV (0.87 on average) were 58% off, and 86% had the right sign. So rev-vdW-DF2 missed our pass mark (0.2 eV and 25%, with differences under 50% off and 85% right in sign). RPBE met it. Trends between faces are barely tested. No measured case had a halogen, a precursor or a large ligand, or was on Mo or a silicide.", "A random 162 steps were searched again on PET-MAD alone, about three times as hard and from another seed. In rev-vdW-DF2 its top was over 0.1 eV lower (about 14% of a typical barrier) in 24, and that much higher in 11. Only 10 of the lower ones were converged saddles that lead to the products, and those were at most 0.5 eV lower.", "As a test of the program alone, VASP made r²SCAN+rVV10 single points on the same structures for 1099 steps of smaller fragments without spin. Its barriers differed from our DFT code's by a mean 0.004 eV (0.6% of their mean size), and by at most 0.03."], "outcome": "The top is a saddle that was converged on DFT's forces, with a negative curvature along its mode. DFT relaxations from its two sides gave the structures before and after it. Those could stop at 0.05 eV/Å, so either may be a shelf and no true minimum.", "top_above_the_reactants_eV": {"rev-vdW-DF2": 0.24, "r²SCAN+rVV10": 0.49, "optB88-vdW": 0.27, "RPBE": 0.18, "range": "0.31 eV, 105% of their mean size (0.25 eV without RPBE)"}, "reaction_energy_eV": {"rev-vdW-DF2": -0.35, "r²SCAN+rVV10": -0.1, "optB88-vdW": -0.33, "RPBE": -0.47, "range": "0.37 eV, 118% of their mean size (0.25 eV without RPBE)", "signs": "agree"}, "rates": {"about": "By transition-state theory, at kT/h over the highest in free energy of the top and the two sides, with no tunnelling, diffusion or count of equivalent paths. Where two fragments meet, a constant is per site, and is to be multiplied by both coverages. The adsorbate's atoms vibrate harmonically on a rigid slab, with imaginary modes and those under 50 cm⁻¹ raised to that, which understates the entropy of what is loosely bound.", "°C": [200, 300, 400], "forward": {"rev-vdW-DF2_zero_point_change_to_the_top_eV": -0.11, "rev-vdW-DF2_prefactor_over_the_top_at_300_°C_per_s": "1.7e+13", "log10_rate_constant_per_s": {"rev-vdW-DF2": [11.8, 12.1, 12.3], "r²SCAN+rVV10": [9.1, 9.9, 10.5], "optB88-vdW": [11.4, 11.8, 12.1], "RPBE": [12.4, 12.6, 12.8], "range": [3.3, 2.7, 2.3], "range_without_RPBE": [2.7, 2.2, 1.8]}}, "backward": {"rev-vdW-DF2_zero_point_change_to_the_top_eV": -0.03, "rev-vdW-DF2_prefactor_over_the_top_at_300_°C_per_s": "6.5e+12", "log10_rate_constant_per_s": {"rev-vdW-DF2": [6.7, 7.8, 8.6], "r²SCAN+rVV10": [6.7, 7.8, 8.6], "optB88-vdW": [6.5, 7.7, 8.5], "RPBE": [6.1, 7.4, 8.2], "range": [0.6, 0.4, 0.4], "range_without_RPBE": [0.2, 0.1, 0.1]}}}, "in_rev-vdW-DF2": {"apart": {"CHCH2OH*": "C to 3 Co; H to 1 Co; O to 1 Co", "CCH2OH*": "C to 3 Co", "H*": "H to 3 Co"}, "along_the_path": {"before": {"eV_against_the_top_on_the_structures_mesh": -0.27, "parting_C1–H2_Å": 1.16, "bonded": "C to 3 Co; H to 1 Co; O to 1 Co"}, "top": {"eV_against_the_top_on_the_structures_mesh": 0.0, "parting_C1–H2_Å": 1.56, "bonded": "C to 3 Co; H to 1 Co"}, "after": {"eV_against_the_top_on_the_structures_mesh": -0.61, "parting_C1–H2_Å": 2.9, "bonded": "C to 3 Co; H to 3 Co"}}, "at_the_top": {"bonds_to_the_slab_Å": {"C1–Co(s)": [1.87, 1.9, 1.92], "H2–Co(s)": [1.52]}, "own_bonds_Å": {"C1–C3": 1.51, "C3–H4": 1.1, "C3–H5": 1.11, "C3–O6": 1.43, "O6–H7": 0.98}, "bader_charge_e": -0.49, "bader_charges_e": {"C1": -0.49, "H2": -0.06, "C3": 0.51, "H4": 0.05, "H5": 0.03, "O6": -1.04, "H7": 0.52}, "work_function_eV": {"clean": 5.21, "with_it": 4.96}, "d_band_centre_of_the_bonded_atoms_when_clean_eV": -1.39, "moment_of_the_cell_μB": {"clean": 106.89, "with_it": 104.68}, "largest_move_of_a_slab_atom_Å": 0.08, "wavenumbers_cm-1": "669i 72 91 154 241 311 363 394 455 597 888 982 1050 1136 1277 1333 1406 1890 2881 2957 3496", "structure_Å": "C1 0.00 0.00 1.25; H2 1.35 -0.71 1.60; C3 -0.42 0.23 2.69; H4 0.24 0.98 3.16; H5 -0.31 -0.72 3.25; O6 -1.75 0.74 2.79; H7 -2.35 0.06 2.43; Co(s) -1.24 -0.74 0.01; Co(s) 1.27 -0.71 0.08; Co(s) 0.03 1.47 0.02"}}, "run_times": ["a search for a fragment's poses with the learned potential PET-MAD (71 atoms): 458 s on 16 vCPUs (AMD EPYC).", "a search for a step's saddles with the learned potential PET-MAD (71 atoms): 1,091 s on 16 vCPUs (Intel Xeon).", "rev-vdW-DF2 search for a saddle and its ends in our DFT code, with the learned potential PET-MAD choosing the steps, 2 runs (71 atoms): 1,260 to 1,591 s each on 16 vCPUs (AMD EPYC, Intel Xeon).", "rev-vdW-DF2 relaxation of a slab in our DFT code (64 atoms): 82 s on 16 vCPUs (Intel Xeon).", "rev-vdW-DF2 single point on a slab in our DFT code, with a search for lower electronic states, 3 runs (64 to 71 atoms): 138 to 707 s each on 16 vCPUs (Intel Xeon).", "r²SCAN+rVV10 single point on a slab in our DFT code, with a search for lower electronic states, 2 runs (64 to 71 atoms): 241 to 620 s each on 16 vCPUs (AMD EPYC, Intel Xeon).", "optB88-vdW single point on a slab in our DFT code, with a search for lower electronic states, 2 runs (64 to 71 atoms): 277 to 302 s each on 16 vCPUs (Intel Xeon).", "RPBE single point on a slab in our DFT code, with a search for lower electronic states, 2 runs (64 to 71 atoms): 124 to 309 s each on 16 vCPUs (AMD EPYC, Intel Xeon).", "searches for saddles and their ends with a learned potential, and not DFT (71 atoms): 21 s on one shared H100.", "rev-vdW-DF2 force constants of an adsorbate by finite differences in our DFT code, 2 runs (71 atoms): 553 to 749 s each on 16 vCPUs (AMD EPYC, Intel Xeon)."]}